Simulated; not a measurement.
{"formula": "Ge3Sb4O12", "space_group": "I-43d", "property": "surface energy and band edges", "of": {"face": "(3 1 0)", "terminations": ["half a plane of O, with half a plane of O at 0.29 Å, O (out of Ge2Sb2O) at 0.43 Å, Sb at 0.71 Å, O at 0.79 Å, Ge2Sb2 (out of Ge2Sb2O) at 1.34 Å, half a plane of O at 1.45 Å, O at 1.61 Å, half a plane of O at 1.72 Å, O at 1.99 Å, SbO (out of SbO2) at 2.35 Å, O at 2.46 Å, Ge at 2.56 Å, O at 2.66 Å, 2 O (out of SbO2) at 2.80 Å and O at 3.14 Å beneath it as cut", "Sb (out of SbO2), with O (out of SbO2) at 0.42 Å, half a plane of O at 0.96 Å, half a plane of O at 1.25 Å, O (out of Ge2Sb2O) at 1.38 Å, O at 1.53 Å, Sb at 1.67 Å, O at 1.75 Å, Ge at 1.85 Å, O at 2.17 Å, Ge2Sb2 (out of Ge2Sb2O) at 2.29 Å, half a plane of O at 2.41 Å, O at 2.57 Å, half a plane of O at 2.68 Å and O at 2.94 Å beneath it as cut"]}, "method": {"name": "r²SCAN on a slab", "program": "dft"}, "notes": ["The cut isn't flat, but goes round some atoms.", "The cut breaks 5.1 Sb–O (2.01 Å) bonds per nm², besides 11.9 Sb–O (2.73 Å) contacts, for the two new faces together.", "The slab's two sides differ, so its energy and stress are their means, and any pair of numbers is in the order of the terminations.", "The slab is bare and stoichiometric. A learned potential (PET-OMat) chose its cut.", "The values leave out spin–orbit coupling.", "The remaining notes are on the crystal's structure and ground state.", "The gap in r²SCAN is typically 20 to 30% too narrow, by our tests."], "caution": "Some of these results are doubtful; see the notes after them.", "values": {"mean_surface_energy_J_per_m2": null, "ionisation_energy_eV": null, "electron_affinity_eV": null}, "structure": {"cell": {"a": 10.553}, "sites": [["Ge", "12a", 0.375, 0, 0.25], ["Sb", "16c", 0.0979, 0.0979, 0.0979], ["O", "48e", 0.0337, 0.1189, 0.6786]], "relaxed_in": "r²SCAN", "starting_structure": "a calculated one from the Materials Project", "slab": {"atoms": 228, "thickness_A": 20.0, "surface_cell": {"a": 10.55, "b": 17.5, "gamma": 107.5}}}, "ground_state": {"method": "r²SCAN", "program": "dft", "energy_above_hull_meV_per_atom": 8, "magnetic_order": "none"}, "notes_on_the_results": {"notes": ["As cut, the slab has an electric field inside, from a polar cut or from charge that passes between its sides, and it wasn't relaxed. Another termination of this face needn't have one. Such a field tilts a slab's levels, and makes its energy depend on its thickness. So its figures are unreliable, and none is given as a value."], "on_the_method": {"known_error": "None applies, since it gives no value."}}, "run_times": {"this_property": ["The learned potential PET-OMat, first guess at the structure, which DFT may not use (38 atoms): 11 s on 4 vCPUs (AMD EPYC).", "The learned potential PET-OMat, screening and relaxations of candidate slabs, 6 runs: from 12 s (at most 128 atoms) to 10 min (at most 200 atoms, 5 faces) on 16 vCPUs, summing to 28 min.", "r²SCAN relaxation in a fixed cell (76 atoms, 4 k-points, cell with vacuum, 7 steps): 2.9 min on 4 vCPUs (Intel Xeon 6975P-C).", "r²SCAN single point (76 atoms, 9 k-points, cell with vacuum): 58 s on 16 vCPUs (AMD EPYC).", "r²SCAN single point (38 atoms, 36 k-points): 53 s on 4 vCPUs (AMD EPYC).", "r²SCAN relaxation in a fixed cell, 3 runs (4 k-points, cell with vacuum): from 93 s (114 atoms, 8 steps) to 2.5 min (76 atoms, 11 steps) on 16 vCPUs, summing to 6.0 min.", "r²SCAN single point, 13 runs: from 23 s (76 atoms, 4 k-points, cell with vacuum) to 26 min (190 atoms, 24 k-points, cell with vacuum) on 16 vCPUs, summing to 73 min.", "r²SCAN single point, 3 runs (38 atoms): from 55 s (32 k-points) to 66 s (36 k-points) on 4 vCPUs (Intel Xeon), summing to 3.1 min.", "r²SCAN single point, 2 runs (228 atoms, 24 k-points, cell with vacuum): 22 to 29 min each on 32 vCPUs (Intel Xeon).", "r²SCAN single point with band energies, 2 runs (114 atoms, cell with vacuum): 2.6 min (4 k-points, bands at 12 k-points) and 3.7 min (9 k-points, bands at 14 k-points) on 16 vCPUs (Intel Xeon).", "r²SCAN single point with band energies, 2 runs (38 atoms, bands at 1 k-point): 22 s (2×2×2 k-mesh) and 35 s (3×3×3 k-mesh) on 4 vCPUs (Intel Xeon).", "HSE06 single point with band energies (38 atoms, 2×2×2 k-mesh, bands at 2 k-points): 95 s on 16 vCPUs (Intel Xeon).", "HSE06 single point, 2 runs (76 atoms, 4 k-points, cell with vacuum): 3.8 to 7.3 min each on 16 vCPUs (Intel Xeon).", "Together these used 62 vCPU-hours.", "These runs were for 6 cuts of its faces together."]}}